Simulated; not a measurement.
{"formula": "Mo5B3", "space_group": "I4/mcm", "property": "optical response and colour of a metal", "method": {"name": "r²SCAN", "program": "dft", "known_error": "In our tests on 21 metals, its reflectance near 633 nm missed the measured one by 4 percentage points in the median, but by 19 to 28 in copper, TiN and AuAl₂, and in an earlier test by 38 in VN."}, "notes": ["The spectrum is that of independent particles, without local fields or spin–orbit coupling. The free electrons' damping isn't calculated, but taken as 0.1 eV. The transitions between bands are smeared by 0.1 eV, and their lifetimes, which would smooth peaks and dips, are left out.", "A reflectance is a flat surface's at normal incidence, and the colour is that of its mirror reflection in daylight. They and ε are means over polarisations. The film is free-standing and has that mean ε, and the sunlight is AM1.5G. The sphere is far smaller than the wavelength, and a value for a range is a mean over photon energy. The dip is the lowest clear local minimum from 390 to 750 nm, and its place is only rough.", "The lowest plasmon is taken as the first energy at which ε₁ rises through zero with an ε₂ under 2, or under 5 if that zero is sharp."], "values": {"unscreened_plasma_energy_of_free_electrons_eV": 5.67, "least_unscreened_plasma_energy_over_polarisations_eV": 5.47, "polarisation_of_plasmon_and_onset": "none, as they are those of the mean ε", "lowest_plasmon_eV": null, "interband_onset_eV": null, "reflectance_percent": {"450 nm": 46, "550 nm": 53, "633 nm": 61, "650 nm": 63}, "permittivity_at_633_nm": {"ε1": -7.5, "ε2": 18}, "dip_in_reflectance": {"wavelength_nm": 460, "reflectance_percent": 46}, "interband_ε2": {"0.5 eV": 122, "0.75 eV": 83, "1 eV": 52, "1.25 eV": 34, "1.5 eV": 23, "2 eV": 17, "3 eV": 18, "5 eV": 16}, "plasmonic_quality_−ε1/ε2_at_633_nm": 0.42, "colour_CIELAB": {"L*": 78, "a*": 3, "b*": 7, "C*": 8}, "sunlight_absorbed_by_an_opaque_piece_percent": 33, "daylight_through_a_10_nm_film_percent": 26, "width_of_hyperbolic_range_eV": 0.0, "absorption_of_a_small_sphere_in_water_um2_per_um3": {"400 to 700 nm": 14, "700 to 1350 nm": 3.5}, "mean_interband_ε2_from_800_to_2500_nm": 57}, "structure": {"cell": {"a": 5.882, "c": 10.863}, "sites": [["Mo", "4c", 0, 0, 0], ["Mo", "16l", 0.1685, 0.6685, 0.1453], ["B", "4a", 0, 0, 0.25], ["B", "8h", 0.383, 0.883, 0]], "relaxed_in": "r²SCAN", "starting_structure": "a calculated one from the Open Quantum Materials Database"}, "ground_state": {"method": "r²SCAN", "program": "dft", "energy_above_hull_meV_per_atom": 24, "magnetic_order": "none"}, "notes_on_the_results": {"notes": ["The free electrons' plasma energy is 5.67 eV (5.5 across c and 6.1 along c). The mean ε₁ first rises through zero at 2.47 eV, but with an ε₂ of 16 that is too damped to count as a plasmon. The mean ε has no plasmon up to 24 eV.", "Up to 8 eV, the mean ε₂ of the transitions between bands has a local peak of 18 at 3.2 eV. It is already over 1 at 0.3 eV, the lowest energy that is looked at, so no onset is given.", "The absorption of a small sphere of it in water has no strong, clear peak between 0.5 and 5 eV, but rises to 34 μm² per μm³ by 5 eV. The sphere's plasmon needs ε₁ near −3.5 and a small ε₂.", "From 4.22 eV to 4.41 eV, ε₁ is negative for one polarisation and positive for another, and that is the widest of several such stretches. But to count as hyperbolic it has to be larger in size than ε₂ in both, and no such range is 0.05 eV wide. Within that stretch it comes nearest at 4.29 eV, where ε is −0.39 + 16i across c and 0.40 + 17i along c."]}, "run_times": {"this_property": ["r²SCAN single point with independent-particle optics (16 atoms, 392 k-points, 111 empty bands): 32 min on 4 vCPUs (AMD EPYC)."]}}